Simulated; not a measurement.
{"formula": "RbTiO(AsO4)", "space_group": "Pna2_1", "property": "the electronic and static permittivities, Born charges and optical vibrations at Γ", "method": {"name": "the dielectric response, starting from the crystal as relaxed in HSEsol", "program": "our DFT code", "run_in": "HSEsol", "as_run": ["Our DFT code calculated the response to a field and the vibrations at Γ by perturbation theory in HSEsol, for the relaxed crystal. The force constants come from a coarser k-mesh than usual, and are corrected by the change that r²SCAN shows between the two."], "by_quantity": ["birefringence: HSEsol, of the electrons alone, at long wavelengths; in size", "refractive index: HSEsol, of the electrons alone, at long wavelengths"], "in_general": "Perturbation theory gives the electronic permittivity and, except in most magnets, the Born charges. Where it can't take the ground state's functional, another stands in. Harmonic vibrations give the ions' part. Against measurements, r²SCAN's electronic permittivity was typically 5% off (HSE06's 2%), at worst 31% high or 66% low, and the top frequency 3%. Across 120 crystals, r²SCAN's static permittivity was typically 4% off below 20, and 21% above. Our DFT code gives the electrons' response and force constants. A repeat uses VASP. Our own scripts take slopes where runs give only forces or Berry phases, impose symmetry and sum rules, find the modes, and apply Gonze and Lee's formulas."}, "notes": ["Our DFT code calculated the response to a field and the vibrations at Γ by perturbation theory in HSEsol, for the relaxed crystal. The force constants come from a coarser k-mesh than usual, and are corrected by the change that r²SCAN shows between the two."], "structure": {"cell": {"a": 13.157, "b": 6.63, "c": 10.678}, "sites": [["Rb", "4a", 0.1098, 0.1927, 0], ["Rb", "4a", 0.1197, 0.7813, 0.2493], ["Ti", "4a", 0.128, 0.5047, 0.5666], ["Ti", "4a", 0.2472, 0.765, 0.8175], ["As", "4a", 0.0006, 0.3318, 0.3119], ["As", "4a", 0.1799, 0.0068, 0.5593], ["O", "4a", 0.0104, 0.5359, 0.6786], ["O", "4a", 0.0135, 0.4935, 0.429], ["O", "4a", 0.1005, 0.8198, 0.8338], ["O", "4a", 0.105, 0.1888, 0.2912], ["O", "4a", 0.1078, 0.2074, 0.5911], ["O", "4a", 0.1093, 0.805, 0.5239], ["O", "4a", 0.2176, 0.5632, 0.6815], ["O", "4a", 0.218, 0.4493, 0.4323], ["O", "4a", 0.2416, 0.5435, 0.9366], ["O", "4a", 0.2428, 0.4619, 0.181]], "relaxed_in": "HSEsol", "starting_structure": "a measured one from the Crystallography Open Database"}, "values": {"electronic_permittivity": 3.33, "static_permittivity": 16.8, "refractive_index": 1.824, "birefringence": 0.089, "lowest_optical_vibration_at_Γ_in_cm⁻¹": 43, "highest_vibration_at_Γ_without_the_longitudinal_shift_in_cm⁻¹": 973, "highest_vibration_at_Γ_with_the_longitudinal_shift_in_cm⁻¹": 975}, "notes_on_the_results": {"notes": ["Electronic permittivity ε∞, with the ions held: 3.20 along a, 3.25 along b and 3.53 along c, with a mean of 3.33. Well below the gap and above the vibrations, the mean gives a refractive index of 1.824, and the birefringence is 0.089.", "Born charges in e, as means over directions, with their range over an element's sites: Rb +1.28 to +1.29, Ti +5.55 to +5.85, As +3.85 to +3.92, O −2.77 to −1.95.", "Static permittivity, with the ions free and the cell held: 12.1 along a, 14.2 along b and 24.2 along c, with a mean of 16.8. Of the 13.5 that the ions add to the mean, 0.97 comes from the vibration at 230 cm⁻¹ (kinetic energy 68% O, 17% As and 14% Ti). The lowest vibration that adds 0.1 or more is at 43 cm⁻¹ (40% Rb, 32% O, 14% Ti and 14% As), and adds 0.24. The polar vibrations' mean frequency, weighted by what each adds and taken over inverse squares, is 140 cm⁻¹.", "Optical vibrations at Γ, without the longitudinal shift, run from 43 to 973 cm⁻¹, and number 189. The lowest one's kinetic energy is 40% Rb, 32% O, 14% Ti and 14% As, and the highest one's 86% O and 11% As. With the field that a long polar wave brings, the highest frequency in any direction is 975 cm⁻¹."]}, "run_times": {"this_calculation": ["Our DFT code, HSEsol DFPT Γ-point phonons with their ground state (64 atoms, 4 k-points): 3.4 h on 32 vCPUs (AMD EPYC).", "Our DFT code, r²SCAN DFPT Γ-point phonons with their ground state, 2 runs (64 atoms): 5.3 min (4 k-points) and 19 min (12 k-points) on 16 vCPUs (Intel Xeon).", "Our DFT code, HSEsol single point (64 atoms, 4 k-points): 6.4 min on 16 vCPUs (Intel Xeon).", "Our DFT code, HSEsol DFPT permittivity and Born charges with their ground state (64 atoms, 4 k-points): 23 min on 32 vCPUs (Intel Xeon).", "Together these used 129 vCPU-hours."]}}